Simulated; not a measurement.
{"formula": "C16H14N2O4S", "space_group": "P2_1", "property": "Bader charges", "method": {"name": "r²SCAN+rVV10, with Bader's analysis of the density", "program": "our DFT code", "known_error": "In our tests on over 100 crystals, our DFT code's and VASP's mean charges of an element differed by 0.01 e in the median, and by about 0.3 e at most, in perchlorates, where our DFT code's match a calculation with all the electrons."}, "notes": ["Sites are numbered by element in the order of the structure's list, and are given only where an element's atoms differ by 0.05 e or more.", "A Bader charge is not an oxidation state: in a salt it's usually smaller, and in an alloy it also counts how the atoms share the space.", "Our own script averages the atoms' charges, and gives any maximum of the density on a bond between two like atoms of a non-metal or metalloid to those atoms.", "The remaining notes are on the crystal's structure and ground state.", "In a crystal of molecules, the gap in r²SCAN+rVV10 was typically 35 to 45% narrower than by G₀W₀ in our tests."], "structure": {"cell": {"a": 5.629, "b": 8.114, "c": 15.77, "beta": 89.9}, "sites": [["C", "2a", -0.0091, 0, 0.0351], ["C", "2a", 0.042, 0.8289, 0.5177], ["C", "2a", 0.0354, 0.728, 0.2665], ["C", "2a", 0.0645, 0.086, 0.1066], ["C", "2a", 0.1299, 0.0061, 0.9623], ["C", "2a", 0.1354, 0.5779, 0.288], ["C", "2a", 0.1477, 0.8741, 0.2913], ["C", "2a", 0.2506, 0.7777, 0.5655], ["C", "2a", 0.2756, 0.1758, 0.1067], ["C", "2a", 0.3422, 0.0949, 0.9605], ["C", "2a", 0.3474, 0.5709, 0.3338], ["C", "2a", 0.3618, 0.8674, 0.3362], ["C", "2a", 0.4129, 0.1789, 0.0338], ["C", "2a", 0.4463, 0.4108, 0.3578], ["C", "2a", 0.4605, 0.7176, 0.3571], ["C", "2a", 0.4924, 0.0996, 0.8822], ["H", "2a", 0.1309, 0.2323, 0.7676], ["H", "2a", 0.0749, 0.9392, 0.9061], ["H", "2a", 0.0471, 0.4647, 0.2698], ["H", "2a", 0.1566, 0.1265, 0.2978], ["H", "2a", 0.1729, 0.4301, 0.9633], ["H", "2a", 0.1986, 0.7008, 0.6193], ["H", "2a", 0.3341, 0.2403, 0.1632], ["H", "2a", 0.3716, 0.7075, 0.525], ["H", "2a", 0.3239, 0.5665, 0.1035], ["H", "2a", 0.3735, 0.2151, 0.6086], ["H", "2a", 0.4251, 0.0152, 0.8341], ["H", "2a", 0.4214, 0.7473, 0.9666], ["H", "2a", 0.4496, 0.9809, 0.3542], ["H", "2a", 0.497, 0.2238, 0.8553], ["O", "2a", 0.1741, 0.7576, 0.7828], ["O", "2a", 0.3042, 0.4709, 0.8136], ["O", "2a", 0.3586, 0.9277, 0.5934], ["O", "2a", 0.3688, 0.2757, 0.3387], ["N", "2a", 0.0515, 0.0312, 0.2776], ["N", "2a", 0.1224, 0.376, 0.5184], ["S", "2a", 0.1169, 0.5884, 0.8026]], "relaxed_in": "r²SCAN+rVV10", "starting_structure": "a measured one from the Crystallography Open Database"}, "values": {"mean_charges_e": {"C": 0.19, "H": 0.12, "O": -1.29, "N": -1.37, "S": 3.16}, "charges_of_unlike_sites_e": {"C1": -0.02, "C2": 0.99, "C3": 0.0, "C4": -0.22, "C5": -0.04, "C6": -0.03, "C7": 0.37, "C8": 0.57, "C9": -0.01, "C10": -0.01, "C11": -0.01, "C12": 0.0, "C13": -0.03, "C14": 1.58, "C15": -0.03, "C16": -0.03, "H1": 0.1, "H2": 0.07, "H3": 0.11, "H4": 0.51, "H5": 0.1, "H6": 0.14, "H7": 0.09, "H8": 0.13, "H9": 0.03, "H10": 0.11, "H11": 0.03, "H12": 0.06, "H13": 0.09, "H14": 0.07, "O1": -1.39, "O2": -1.38, "O3": -1.13, "O4": -1.25, "N1": -1.46, "N2": -1.28}, "mean_basin_volumes_Å3": {"C": 10.2, "H": 5.9, "O": 16.6, "N": 18.5, "S": 5.6}}, "ground_state": {"method": "r²SCAN+rVV10", "program": "our DFT code", "energy_above_hull_meV_per_atom": 250, "magnetic_order": "none"}, "notes_on_the_results": {"notes": ["The remaining notes are on the crystal's structure and ground state.", "Its volume ends 7% smaller than in the measured structure from which it began. The calculation leaves out thermal and zero-point expansion."]}, "run_times": {"this_property": ["Our DFT code, r²SCAN+rVV10 single point with Bader charges (74 atoms, 60 k-points): 71 s on 16 vCPUs (Intel Xeon)."]}}